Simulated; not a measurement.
{"material": "V₃Pt on InP(110)", "family": "metallic compounds on III–V and II–VI semiconductors", "design": {"semiconductor": "InP", "face": "(110)", "contact": "V3Pt"}, "name": "V₃Pt on InP(110)", "semiconductor": "InP", "semiconductor_face": "(110)", "contact": "V3Pt", "contact_structure": "relaxed from COD 1538794", "contact_space_group": "Pm-3n", "spin": "none, so any magnetic order is left out", "terminating_element": null, "segregated_element": null, "method": "Periodic cells of alternating semiconductor and contact, each with two interfaces and its own orientation of the contact, which takes the strain. The learned potential PET-MAD chose each cell's endings and arrangement. Our DFT code then relaxed all but the semiconductor's middle in r²SCAN (PAW, 480 eV). A barrier joins r²SCAN's Fermi level to the bulk's HSE06 band edges through the electrostatic potential in that middle, with spin–orbit coupling in the valence edge. It and the interface energy are means of the cell's two interfaces. The interface energy is against the bulk semiconductor and the strained contact, whose strain energy is the learned potential's, at the chemical potentials given, which are in the middle of any range that is left free, and against the pure element for any added atoms. That with no reservoir has each cell at the potentials that favour it least, of those that the two crystals allow. A relaxation has settled once its forces are under 0.12 eV/Å and the next step promises under 0.03 eV, or once they are under 0.35 eV/Å and two steps have gained under 0.03 eV.", "check_against_measurements": {"summary": "This method failed its comparison with measurements on such contacts. Against 47 published barriers of cleanly laid contacts on III–V crystals, nearly all pure metals and two on an antimony-covered face, it was 0.30 eV off (root mean square), and 0.19 eV too low on average. The difference between two contacts on one crystal was 0.22 eV off, which is worse than the 0.17 eV of predicting none, though the difference between two semiconductors under one metal did beat that. These compounds, the ordered alloys and interface energies are unchecked. So these values are this method's, and aren't known to be a real contact's.", "properties": {}}, "notes": ["with one cell, the barrier is that of the arrangement found, and another search could give a different one", "every interface is clean and at 0 K; the search lets the outer 3 to 4 Å of each crystal mix, which for a reactive metal can take up most or all of the contact, as that may be only 11 Å thick", "the search is short and can miss the lowest arrangement, and the barriers have no image lowering or band bending", "the k-mesh is shifted to leave out the zone's centre, so states at a band's very edge aren't sampled; a negative barrier means that the Fermi level lies in the band, and its size is rough", "VASP supplied the band edges' small steps from the k-mesh to the true extrema, and the spin–orbit shift"], "electron_barrier_eV": 0.29, "hole_barrier_eV": 1.04, "hse06_band_gap_eV": 1.34, "interface_energy_J_per_m2": 0.88, "interface_energy_with_no_reservoir_J_per_m2": 1.22, "values_are": "means over the cells", "cells_without_a_result": 0, "barrier_standard_error_eV": 0.16, "barrier_standard_error_is": "from the difference between a cell's two interfaces", "chemical_potentials_against_the_elements_eV": {"In": -0.38, "P": -0.38, "V": -0.32, "Pt": -0.97}, "cells": [{"contact_face": "(110)", "contact_strains_percent": [0.8, 0.8], "area_angstrom2": 98.6, "formula": "In49P49Pt29V74", "electron_barrier_eV": 0.29, "hole_barrier_eV": 1.04, "interface_energy_J_per_m2": 0.88, "rough_electron_barriers_at_the_semiconductors_upper_and_lower_faces_from_the_field_in_its_middle_eV": [0.45, 0.13], "k_mesh": [4, 2, 1], "largest_force_eV_per_angstrom": 0.075, "relaxation_settled": true, "thickest_mixed_layer_angstrom": 1.1, "contact_atoms": 103, "contact_atoms_over_3.6_angstrom_from_the_semiconductors": 65, "structure_from_the_learned_potential": {"lattice_angstrom": [[8.349, 0.0, 0.0], [0.0, 11.807, 0.0], [2.07, 2.688, 39.596]], "species": ["V", "V", "V", "V", "V", "V", "V", "V", "V", "V", "V", "V", "V", "V", "V", "V", "V", "V", "P", "Pt", "Pt", "Pt", "Pt", "Pt", "P", "P", "P", "In", "P", "In", "In", "In", "In", "In", "P", "In", "P", "In", "In", "P", "P", "P", "P", "In", "P", "P", "In", "In", "In", "In", "In", "In", "In", "P", "P", "P", "P", "In", "In", "In", "In", "P", "P", "P", "P", "In", "In", "In", "In", "P", "P", "P", "P", "In", "In", "In", "In", "P", "P", "P", "P", "In", "In", "In", "In", "P", "P", "P", "P", "In", "In", "In", "In", "P", "P", "P", "P", "P", "In", "P", "In", "In", "In", "P", "P", "P", "In", "P", "In", "In", "P", "P", "In", "In", "V", "In", "In", "P", "In", "P", "V", "P", "P", "Pt", "Pt", "Pt", "Pt", "Pt", "Pt", "V", "V", "V", "V", "V", "V", "V", "V", "V", "V", "V", "V", "V", "V", "V", "V", "V", "V", "Pt", "Pt", "Pt", "Pt", "Pt", "Pt", "V", "V", "V", "V", "V", "V", "V", "V", "V", "V", "V", "V", "V", "V", "V", "V", "V", "V", "Pt", "Pt", "Pt", "Pt", "Pt", "Pt", "V", "V", "V", "V", "V", "V", "V", "V", "V", "V", "V", "V", "V", "V", "V", "V", "V", "V", "Pt", "Pt", "Pt", "Pt", "Pt", "Pt"], "cartesian_positions_angstrom": [[7.732, 2.008, -15.778], [7.787, 10.919, -15.674], [5.05, 5.998, -15.67], [5.048, 3.036, -15.635], [2.185, 9.866, -15.592], [2.265, 6.988, -15.596], [6.417, 8.393, -14.847], [2.163, 2.515, -14.842], [7.89, 6.447, -14.764], [4.884, 10.389, -14.726], [0.802, 4.468, -14.78], [3.592, 0.591, -14.703], [3.718, 5.097, -14.138], [0.726, 0.209, -14.006], [0.765, 8.861, -13.936], [6.413, 1.113, -13.83], [6.502, 3.837, -13.814], [3.754, 8.045, -13.76], [0.073, 2.444, -13.597], [7.022, 10.423, -13.244], [4.159, 2.694, -13.162], [5.847, 6.37, -13.163], [2.715, 10.535, -13.098], [1.658, 6.403, -13.059], [2.149, 4.05, -12.73], [5.711, 8.628, -12.464], [2.183, 8.429, -11.958], [4.927, 11.494, -11.812], [5.993, 2.323, -11.8], [2.274, 1.288, -11.802], [7.895, 5.486, -11.714], [0.391, 10.995, -11.396], [4.197, 5.37, -11.399], [6.21, 8.793, -9.624], [4.302, 10.507, -9.46], [1.947, 2.828, -9.446], [8.29, 4.442, -9.405], [2.273, 8.906, -9.405], [6.197, 2.998, -9.31], [4.018, 4.335, -9.164], [0.034, 10.126, -9.136], [6.258, 7.406, -7.401], [2.118, 7.394, -7.345], [8.343, 5.929, -7.316], [6.278, 1.465, -7.303], [2.081, 1.459, -7.285], [4.19, 11.826, -7.283], [0.011, 11.82, -7.248], [4.189, 5.955, -7.224], [2.087, 2.952, -5.218], [2.087, 8.855, -5.218], [6.262, 2.952, -5.218], [6.262, 8.855, -5.218], [0.0, 10.331, -5.218], [0.0, 4.428, -5.218], [4.174, 10.331, -5.218], [4.174, 4.428, -5.218], [4.174, 5.904, -3.131], [4.174, 0.0, -3.131], [0.0, 5.904, -3.131], [0.0, 0.0, -3.131], [2.087, 1.476, -3.131], [2.087, 7.38, -3.131], [6.262, 1.476, -3.131], [6.262, 7.38, -3.131], [6.262, 8.855, -1.044], [6.262, 2.952, -1.044], [2.087, 8.855, -1.044], [2.087, 2.952, -1.044], [4.174, 4.428, -1.044], [4.174, 10.331, -1.044], [0.0, 4.428, -1.044], [0.0, 10.331, -1.044], [0.0, 0.0, 1.044], [0.0, 5.904, 1.044], [4.174, 0.0, 1.044], [4.174, 5.904, 1.044], [6.262, 7.38, 1.044], [6.262, 1.476, 1.044], [2.087, 7.38, 1.044], [2.087, 1.476, 1.044], [2.087, 2.952, 3.131], [2.087, 8.855, 3.131], [6.262, 2.952, 3.131], [6.262, 8.855, 3.131], [0.0, 10.331, 3.131], [0.0, 4.428, 3.131], [4.174, 10.331, 3.131], [4.174, 4.428, 3.131], [4.174, 5.904, 5.218], [4.174, 0.0, 5.218], [0.0, 5.904, 5.218], [0.0, 0.0, 5.218], [2.087, 1.476, 5.218], [2.087, 7.38, 5.218], [6.262, 1.476, 5.218], [6.262, 7.38, 5.218], [0.011, 4.314, 7.208], [2.057, 8.965, 7.239], [4.16, 4.365, 7.246], [6.251, 8.896, 7.292], [6.248, 2.908, 7.318], [2.114, 2.883, 7.328], [4.185, 10.372, 7.372], [8.315, 10.438, 7.405], [1.893, 7.254, 9.127], [4.069, 5.924, 9.211], [6.234, 7.237, 9.253], [8.242, 5.631, 9.365], [0.043, 0.3, 9.424], [2.356, 1.421, 9.42], [6.258, 1.764, 9.598], [4.468, 11.62, 9.675], [1.814, 8.36, 11.339], [5.747, 3.14, 11.543], [0.096, 3.859, 11.612], [5.702, 7.963, 11.614], [4.272, 5.066, 11.712], [2.746, 2.493, 11.726], [8.11, 11.14, 11.815], [5.697, 10.727, 12.246], [3.375, 11.438, 12.583], [8.317, 6.628, 12.632], [7.812, 9.058, 12.958], [2.171, 5.258, 12.941], [6.349, 5.377, 12.967], [5.064, 1.316, 12.982], [3.684, 9.077, 13.072], [0.608, 1.342, 13.043], [1.497, 10.626, 13.719], [7.019, 2.854, 13.833], [4.257, 6.696, 13.838], [4.266, 3.771, 13.848], [6.993, 11.566, 13.902], [1.556, 7.662, 14.045], [1.514, 3.264, 14.553], [2.857, 1.276, 14.581], [0.109, 5.195, 14.7], [5.773, 9.145, 14.714], [7.096, 7.249, 14.79], [4.323, 11.062, 14.792], [5.68, 4.716, 15.49], [0.155, 9.652, 15.514], [2.925, 5.728, 15.492], [5.674, 1.78, 15.519], [0.107, 0.757, 15.547], [2.915, 8.687, 15.584], [2.197, 11.141, 16.366], [4.988, 7.181, 16.375], [7.793, 3.23, 16.358], [6.401, 11.111, 16.436], [0.827, 7.168, 16.458], [3.575, 3.232, 16.339], [4.298, 0.797, 17.183], [7.089, 8.663, 17.232], [1.515, 4.713, 17.183], [4.296, 9.633, 17.232], [7.069, 5.689, 17.221], [1.516, 1.782, 17.189], [1.521, 9.158, 18.068], [4.286, 5.197, 18.033], [7.08, 1.281, 18.061], [2.912, 7.176, 18.082], [5.683, 3.242, 18.028], [0.132, 11.121, 18.073], [2.902, 11.607, 18.902], [5.694, 7.672, 18.906], [0.105, 3.732, 18.908], [5.697, 10.634, 18.945], [0.118, 6.682, 18.956], [2.898, 2.747, 18.892], [7.784, 9.152, 19.757], [2.199, 5.199, 19.731], [4.994, 1.283, 19.74], [3.607, 9.153, 19.76], [6.369, 5.205, 19.744], [0.815, 1.279, 19.74], [1.525, 10.634, 20.563], [4.288, 6.684, 20.554], [7.08, 2.755, 20.593], [1.516, 7.673, 20.605], [4.296, 3.735, 20.567], [7.075, 11.609, 20.598], [7.076, 7.178, 21.43], [1.494, 3.233, 21.428], [4.303, 11.122, 21.439], [0.099, 5.202, 21.44], [2.903, 1.269, 21.418], [5.693, 9.159, 21.434], [0.123, 9.646, 22.289], [2.912, 5.707, 22.231], [5.658, 1.755, 22.299], [2.925, 8.672, 22.302], [5.689, 4.73, 22.289], [0.126, 0.799, 22.295], [4.99, 7.189, 23.077], [7.705, 3.209, 23.168], [2.218, 11.117, 23.097], [0.832, 7.198, 23.134], [3.616, 3.232, 23.092], [6.375, 11.13, 23.13]]}, "structure_relaxed_in_r2scan": {"lattice_angstrom": [[8.349, 0.0, 0.0], [0.0, 11.807, 0.0], [2.08, 2.698, 39.561]], "species": ["V", "V", "V", "V", "V", "V", "V", "V", "V", "V", "V", "V", "V", "V", "V", "V", "V", "V", "P", "Pt", "Pt", "Pt", "Pt", "Pt", "P", "P", "P", "In", "P", "In", "In", "In", "In", "In", "P", "In", "P", "In", "In", "P", "P", "P", "P", "In", "P", "P", "In", "In", "In", "In", "In", "In", "In", "P", "P", "P", "P", "In", "In", "In", "In", "P", "P", "P", "P", "In", "In", "In", "In", "P", "P", "P", "P", "In", "In", "In", "In", "P", "P", "P", "P", "In", "In", "In", "In", "P", "P", "P", "P", "In", "In", "In", "In", "P", "P", "P", "P", "P", "In", "P", "In", "In", "In", "P", "P", "P", "In", "P", "In", "In", "P", "P", "In", "In", "V", "In", "In", "P", "In", "P", "V", "P", "P", "Pt", "Pt", "Pt", "Pt", "Pt", "Pt", "V", "V", "V", "V", "V", "V", "V", "V", "V", "V", "V", "V", "V", "V", "V", "V", "V", "V", "Pt", "Pt", "Pt", "Pt", "Pt", "Pt", "V", "V", "V", "V", "V", "V", "V", "V", "V", "V", "V", "V", "V", "V", "V", "V", "V", "V", "Pt", "Pt", "Pt", "Pt", "Pt", "Pt", "V", "V", "V", "V", "V", "V", "V", "V", "V", "V", "V", "V", "V", "V", "V", "V", "V", "V", "Pt", "Pt", "Pt", "Pt", "Pt", "Pt"], "cartesian_positions_angstrom": [[7.766, 2.022, -15.738], [7.771, 10.88, -15.688], [5.062, 5.99, -15.723], [5.023, 3.014, -15.617], [2.183, 9.87, -15.616], [2.242, 6.987, -15.589], [6.405, 8.374, -14.825], [2.129, 2.479, -14.772], [7.875, 6.44, -14.766], [4.896, 10.352, -14.724], [0.774, 4.427, -14.71], [3.595, 0.543, -14.71], [3.731, 5.047, -14.14], [0.73, 0.204, -14.009], [0.726, 8.812, -13.91], [6.404, 1.036, -13.854], [6.472, 3.865, -13.874], [3.783, 8.0, -13.745], [0.035, 2.407, -13.522], [7.047, 10.374, -13.26], [4.21, 2.627, -13.148], [5.805, 6.353, -13.214], [2.691, 10.459, -13.136], [1.667, 6.398, -13.077], [2.205, 4.025, -12.696], [5.737, 8.571, -12.366], [2.19, 8.392, -11.92], [4.912, 11.479, -11.858], [6.138, 2.405, -11.876], [2.285, 1.253, -11.805], [7.857, 5.403, -11.788], [0.39, 10.984, -11.402], [4.138, 5.475, -11.39], [6.197, 8.814, -9.622], [4.297, 10.535, -9.472], [1.954, 2.811, -9.477], [8.317, 4.468, -9.426], [2.285, 8.913, -9.38], [6.228, 3.023, -9.339], [4.032, 4.335, -9.199], [0.032, 10.118, -9.138], [6.253, 7.412, -7.398], [2.123, 7.387, -7.33], [8.343, 5.933, -7.324], [6.274, 1.483, -7.314], [2.078, 1.471, -7.287], [4.188, 11.837, -7.289], [0.006, 11.827, -7.258], [4.195, 5.941, -7.237], [2.087, 2.952, -5.218], [2.087, 8.855, -5.218], [6.262, 2.952, -5.218], [6.262, 8.855, -5.218], [0.0, 10.331, -5.218], [0.0, 4.428, -5.218], [4.174, 10.331, -5.218], [4.174, 4.428, -5.218], [4.174, 5.904, -3.131], [4.174, 0.0, -3.131], [0.0, 5.904, -3.131], [0.0, 0.0, -3.131], [2.087, 1.476, -3.131], [2.087, 7.38, -3.131], [6.262, 1.476, -3.131], [6.262, 7.38, -3.131], [6.262, 8.855, -1.044], [6.262, 2.952, -1.044], [2.087, 8.855, -1.044], [2.087, 2.952, -1.044], [4.174, 4.428, -1.044], [4.174, 10.331, -1.044], [0.0, 4.428, -1.044], [0.0, 10.331, -1.044], [0.0, 0.0, 1.044], [0.0, 5.904, 1.044], [4.174, 0.0, 1.044], [4.174, 5.904, 1.044], [6.262, 7.38, 1.044], [6.262, 1.476, 1.044], [2.087, 7.38, 1.044], [2.087, 1.476, 1.044], [2.087, 2.952, 3.131], [2.087, 8.855, 3.131], [6.262, 2.952, 3.131], [6.262, 8.855, 3.131], [0.0, 10.331, 3.131], [0.0, 4.428, 3.131], [4.174, 10.331, 3.131], [4.174, 4.428, 3.131], [4.174, 5.904, 5.218], [4.174, 0.0, 5.218], [0.0, 5.904, 5.218], [0.0, 0.0, 5.218], [2.087, 1.476, 5.218], [2.087, 7.38, 5.218], [6.262, 1.476, 5.218], [6.262, 7.38, 5.218], [0.024, 4.337, 7.211], [2.066, 8.958, 7.247], [4.162, 4.386, 7.247], [6.248, 8.892, 7.31], [6.257, 2.943, 7.305], [2.124, 2.89, 7.339], [4.184, 10.375, 7.36], [8.319, 10.432, 7.397], [1.898, 7.262, 9.161], [4.091, 5.944, 9.224], [6.244, 7.27, 9.311], [8.244, 5.619, 9.401], [0.056, 0.313, 9.39], [2.363, 1.429, 9.43], [6.285, 1.791, 9.567], [4.518, 11.627, 9.681], [1.773, 8.457, 11.333], [5.757, 3.082, 11.553], [0.085, 3.824, 11.645], [5.717, 7.878, 11.729], [4.295, 5.026, 11.71], [2.768, 2.489, 11.752], [8.088, 11.162, 11.772], [5.69, 10.705, 12.241], [3.361, 11.401, 12.524], [8.353, 6.618, 12.617], [7.827, 9.112, 12.967], [2.183, 5.285, 12.968], [6.316, 5.309, 13.044], [5.083, 1.285, 13.004], [3.644, 9.04, 13.111], [0.644, 1.308, 13.121], [1.517, 10.62, 13.742], [7.022, 2.806, 13.85], [4.241, 6.664, 13.902], [4.232, 3.749, 13.887], [7.009, 11.588, 13.896], [1.547, 7.69, 14.061], [1.532, 3.255, 14.586], [2.954, 1.271, 14.601], [0.098, 5.188, 14.687], [5.754, 9.15, 14.697], [7.097, 7.222, 14.737], [4.329, 11.059, 14.769], [5.684, 4.709, 15.534], [0.127, 9.656, 15.524], [2.902, 5.721, 15.53], [5.668, 1.745, 15.566], [0.122, 0.769, 15.604], [2.925, 8.704, 15.632], [2.191, 11.13, 16.351], [4.981, 7.166, 16.372], [7.784, 3.225, 16.357], [6.401, 11.103, 16.434], [0.821, 7.185, 16.434], [3.587, 3.245, 16.376], [4.275, 0.793, 17.188], [7.079, 8.64, 17.222], [1.48, 4.704, 17.172], [4.313, 9.633, 17.221], [7.092, 5.707, 17.221], [1.521, 1.786, 17.182], [1.52, 9.155, 18.07], [4.291, 5.201, 18.047], [7.068, 1.284, 18.064], [2.901, 7.164, 18.073], [5.69, 3.241, 18.034], [0.123, 11.124, 18.071], [2.899, 11.601, 18.891], [5.685, 7.673, 18.905], [0.102, 3.721, 18.908], [5.688, 10.633, 18.935], [0.121, 6.689, 18.938], [2.896, 2.75, 18.9], [7.778, 9.153, 19.751], [2.2, 5.203, 19.729], [4.993, 1.279, 19.741], [3.601, 9.151, 19.752], [6.373, 5.203, 19.737], [0.813, 1.273, 19.733], [1.529, 10.625, 20.572], [4.295, 6.689, 20.551], [7.08, 2.762, 20.593], [1.509, 7.668, 20.588], [4.3, 3.73, 20.568], [7.066, 11.611, 20.593], [7.07, 7.17, 21.404], [1.496, 3.237, 21.424], [4.295, 11.12, 21.431], [0.103, 5.194, 21.427], [2.9, 1.271, 21.403], [5.69, 9.143, 21.42], [0.152, 9.654, 22.279], [2.94, 5.708, 22.223], [5.685, 1.768, 22.306], [2.918, 8.652, 22.288], [5.666, 4.717, 22.292], [0.098, 0.783, 22.284], [4.997, 7.197, 23.079], [7.746, 3.227, 23.153], [2.214, 11.128, 23.093], [0.832, 7.192, 23.1], [3.609, 3.219, 23.071], [6.364, 11.107, 23.129]]}}], "notes_on_the_results": {"notes": ["the search could add or remove atoms at the chemical potentials given, as if from a reservoir, and the interface energy includes what that gained; had the two crystals been their only source, with pure elements left over, the same cells would give 1.22 J/m², or less if those elements reacted in turn"]}, "run_times": ["structure search with the learned potential PET-MAD, 2 runs (148 to 201 atoms): 1,133 to 1,137 s each on 16 vCPUs (AMD EPYC).", "r²SCAN relaxation in our DFT code (201 atoms): 383 s on 60 vCPUs (Intel Xeon).", "r²SCAN single point in our DFT code (201 atoms): 648 s on 60 vCPUs (Intel Xeon)."]}